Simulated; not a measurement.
{"formula": "Y4N2Te2S", "space_group": "C2/m", "property": "large polarons", "method": {"name": "r²SCAN, by Fröhlich's model and Feynman's solution of it, from the band masses, the Born charges and the vibrations at Γ", "program": "dft", "known_error": "In our tests on six simple semiconductors and halides, the electrons' coupling lay within 20% of the value that follows from measurements in five (listed by Devreese, arXiv:cond-mat/0004497) and was half of it in CuCl (whose measured phonon we took from memory), and holes, edges of d or f bands and compounds of Pb, Bi or Po weren't tested."}, "notes": ["Spin–orbit coupling is left out. Where an edge is made of the levels of Te, other than s levels, it can change that carrier's mass severalfold, and the other values change with the mass.", "Masses are in electron masses, at the polar phonons' energy from each band edge, and α is the Fröhlich coupling. The model leaves out short-range forces, which can trap a carrier whatever its α.", "Here k is in the reciprocal vectors of the cell that is given."], "caution": "Some of these results are doubtful; see the notes after them.", "values": {"electron_frohlich_coupling": 1.35, "electron_polaron_binding_meV": 55, "electron_polaron_mass_m_e": 0.96, "hole_frohlich_coupling": 1.13, "hole_polaron_binding_meV": 46, "hole_polaron_mass_m_e": 0.53, "mean_longitudinal_polar_phonon_meV": 40}, "structure": {"cell": {"a": 13.88, "b": 4.023, "c": 10.491, "beta": 131.75}, "sites": [["Y", "4i", 0.2406, 0, 0.3623], ["Y", "4i", 0.4493, 0, 0.1405], ["N", "4i", 0.3482, 0, 0.6412], ["Te", "4i", 0.1548, 0, 0.7596], ["S", "2a", 0, 0, 0]], "relaxed_in": "r²SCAN", "starting_structure": "a calculated one, made by putting other elements into a structure from the Materials Project or the Crystallography Open Database and relaxing it with the learned potential PET-OMat"}, "ground_state": {"method": "r²SCAN", "program": "dft", "energy_above_hull_meV_per_atom": 2, "magnetic_order": "none"}, "notes_on_the_results": {"notes": ["ε∞ is 7.03 and ε₀ is 15.9, and 1/ε∞ − 1/ε₀, as a mean over directions, is 0.0791. The longitudinal polar modes that screen most lie between 17 and 79 meV. One mean stands for them only roughly.", "Electrons, at a point near k = (0.6, 0, −0.8): the conductivity mass is 0.72, and α uses ⟨√m⟩² = 0.76. Summed over the polar modes, α is 1.35, and with a mean phonon of 40 meV the length √(ħ/2mω) is 11.2 Å. The polaron is bound by 54.8 meV, and its mass is 0.96. With the band's anisotropy, the coupling adds to the polaron's mass, to first order, as α = 1.61 would in a round band. By direction and band, the masses run from about 0.34 to 2.5 or more, so one mass stands for them only roughly.", "Holes, at the zone-boundary point k = (0, 0, 0.5): the conductivity mass is 0.40, and α uses ⟨√m⟩² = 0.53. Summed over the polar modes, α is 1.13, and with a mean phonon of 40 meV the length √(ħ/2mω) is 13.4 Å. The polaron is bound by 45.7 meV, and its mass is 0.53. With the band's anisotropy, the coupling adds to the polaron's mass, to first order, as α = 1.52 would in a round band. By direction and band, the masses run from about 0.17 to 2.3 or more, so one mass stands for them only roughly.", "Each band within 0.12 eV of an edge is calculated out to 0.4 Å⁻¹ from it, and interpolated smoothly between the calculated directions. The conductivity mass is from the carriers' mean squared speed in those bands, by Boltzmann's weights. Their kT is set to two fifths of the phonons' energy, so that a parabolic band's current would be carried at that energy.", "For the coupling and the range of masses, a band is taken as a parabola in each direction, which understates α and the polaron's mass where it flattens further out. Where it doesn't reach the phonons' energy, the parabola is fitted where it comes nearest to that, and is rough. In the coupling, a split-off band counts by its Boltzmann factor at 300 K, or is left out if it's over 0.04 eV away and flat in some direction. A polaron's mass is the conductivity mass times the factor that Feynman's whole solution gives for the ellipsoid that best fits its band.", "With so narrow a calculated gap, ε∞ and a light band's mass can be far off, and the polarons' values with them.", "The remaining notes are on the crystal's structure and ground state.", "Without spin–orbit coupling, a narrow gap in r²SCAN of a compound of Sb, Te, Hg or Tl can be too wide as well as too narrow."]}, "run_times": {"this_property": ["r²SCAN DFPT Γ-point phonons, permittivity and Born charges with their ground state (9 atoms, 120 k-points, further k-points of its own for the field's response): 74 s on 16 vCPUs (AMD EPYC).", "r²SCAN single point with band energies (9 atoms, 48 k-points, bands at 196 k-points): 9 s on 16 vCPUs (AMD EPYC).", "r²SCAN single point with band energies (9 atoms, 48 k-points, bands at 105 k-points): 19 s on 4 vCPUs (AMD EPYC).", "Together these used 23 vCPU-minutes."]}}